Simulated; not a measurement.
{"step": "COH* → CO* + H*", "face": "NiSi(111)", "about": "Part of a network of reactions for the thermal atomic layer deposition of NiSi on itself. The slab was cut from the crystal at rev-vdW-DF2's lattice (a = 5.156, b = 3.364, c = 5.600 Å), and is 8.2 Å thick, with its lowest 57% of atoms held and Ni and Si outermost. In rev-vdW-DF2 it had the lowest surface energy, by only 1 to 3%, of 39 endings of 9 low-index faces that aren't polar, each in its smallest cell, at chemical potentials midway between those of the film's equilibria with its two neighbouring solids. In rev-vdW-DF2's tests of this slab with Cl, CO and an adatom, a finer k-mesh than the energies' moved an energy of adsorption by up to 0.01 eV (0.8%), a wider cell (where the site was the same) by 0.009 eV (0.7%), and more held layers by 0.03 eV (2.3%), where the percentages are of those energies' mean size.", "method": "Plane-wave PAW DFT in our DFT code. rev-vdW-DF2 made the structures and vibrations, from starts that learned potentials proposed, and r²SCAN+rVV10, optB88-vdW and RPBE are single points on those structures. optB88-vdW is close kin to rev-vdW-DF2, so their agreement shows little, and RPBE has no dispersion, so it binds large fragments too weakly. A star marks what is adsorbed. Each fragment is alone in its cell on a clean face, where a film that grows is crowded and rough. Energies are electronic, with no zero-point energy unless they say so. The slab is Ni42Si48, with its lowest 51 atoms held, in a cell of 1.16 nm² by 22.5 Å, with a dipole correction. Its k-mesh is 2×2 shifted for structures and 3×3 shifted for energies, which are extrapolated from a Gaussian smearing of 0.2 eV. Each energy had a search for lower electronic states. rev-vdW-DF2's also tested for a magnet, and the other methods have spin only where it found one. Wavenumbers are with the slab held still, so by the reduced mass the stretch of a bond to one of its atoms is too low, by up to about half where that atom is much the lighter. Reactants and products are each at their lowest found, and apart, from runs that aren't among those timed here. Atoms count as bonded within 1.22 times the sum of their covalent radii plus 0.1 Å, and hollows of different stacking aren't told apart.", "search": "The learned potential PET-MAD began 18 scans and 40 guesses with the bonds half made, and refined the lowest, which it also tried at 24 other places. Another learned potential climbed from 32 copies of the lowest tops. DFT tried 3 of the lowest paths, and a lower one may exist. Moves between sites and conformers are taken to be faster than the step. One calculator jumped between all these structures, which is the likely cause of any warning on its trajectory's energy.", "known_errors": ["Against 15 barriers of small molecules on Ru, Rh, Ir and NiAl, derived from measurements (three are those of functionals that match molecular beams, one of them RPBE), the mean absolute error was 0.41 eV (46% of the mean size) in rev-vdW-DF2, 0.50 (55%) in r²SCAN+rVV10, 0.35 (39%) in optB88-vdW and 0.16 (18%) in RPBE. On average rev-vdW-DF2 put the 7 from the gas 0.56 eV (77%) too low, the 5 splittings on the surface 0.29 eV (31%) too low and the 3 recombinations 0.28 eV (22%) too high. In rev-vdW-DF2, 29 differences between them of over 0.2 eV (0.87 on average) were 58% off, and 86% had the right sign. So rev-vdW-DF2 missed our pass mark (0.2 eV and 25%, with differences under 50% off and 85% right in sign). RPBE met it. Trends between faces are barely tested. No measured case had a halogen, a precursor or a large ligand, or was on Mo or a silicide.", "A random 162 steps were searched again on PET-MAD alone, about three times as hard and from another seed. In rev-vdW-DF2 its top was over 0.1 eV lower (about 14% of a typical barrier) in 24, and that much higher in 11. Only 10 of the lower ones were converged saddles that lead to the products, and those were at most 0.5 eV lower.", "As a test of the program alone, VASP made r²SCAN+rVV10 single points on the same structures for 1099 steps of smaller fragments without spin. Its barriers differed from our DFT code's by a mean 0.004 eV (0.6% of their mean size), and by at most 0.03."], "outcome": "The top is a saddle that was converged on DFT's forces, with a negative curvature along its mode. DFT relaxations from its two sides gave the structures before and after it. Those could stop at 0.05 eV/Å, so either may be a shelf and no true minimum.", "top_above_the_reactants_eV": {"rev-vdW-DF2": 0.48, "r²SCAN+rVV10": 0.46, "optB88-vdW": 0.49, "RPBE": 0.68, "range": "0.22 eV, 42% of their mean size (0.03 eV without RPBE)"}, "reaction_energy_eV": {"rev-vdW-DF2": -0.89, "r²SCAN+rVV10": -0.91, "optB88-vdW": -0.99, "RPBE": -1.1, "range": "0.21 eV, 22% of their mean size (0.10 eV without RPBE)", "signs": "agree"}, "rates": {"about": "By transition-state theory, at kT/h over the highest in free energy of the top and the two sides, with no tunnelling, diffusion or count of equivalent paths. Where two fragments meet, a constant is per site, and is to be multiplied by both coverages. The adsorbate's atoms vibrate harmonically on a rigid slab, with imaginary modes and those under 50 cm⁻¹ raised to that, which understates the entropy of what is loosely bound.", "°C": [200, 300, 400], "forward": {"rev-vdW-DF2_zero_point_change_to_the_top_eV": -0.15, "rev-vdW-DF2_prefactor_over_the_top_at_300_°C_per_s": "1.4e+12", "log10_rate_constant_per_s": {"rev-vdW-DF2": [8.7, 9.3, 9.7], "r²SCAN+rVV10": [8.9, 9.4, 9.9], "optB88-vdW": [8.6, 9.2, 9.6], "RPBE": [6.5, 7.5, 8.2], "range": [2.4, 1.9, 1.7], "range_without_RPBE": [0.3, 0.2, 0.3]}}, "backward": {"rev-vdW-DF2_zero_point_change_to_the_top_eV": -0.07, "rev-vdW-DF2_prefactor_over_the_top_at_300_°C_per_s": "7.7e+11", "log10_rate_constant_per_s": {"rev-vdW-DF2": [-2.0, 0.4, 2.1], "r²SCAN+rVV10": [-1.9, 0.5, 2.2], "optB88-vdW": [-3.1, -0.5, 1.3], "RPBE": [-6.3, -3.2, -0.9], "range": [4.4, 3.7, 3.1], "range_without_RPBE": [1.2, 1.0, 0.9]}}}, "in_rev-vdW-DF2": {"apart": {"COH*": "C to 1 Ni and 3 Si", "CO*": "C to 2 Si", "H*": "H to 1 Si"}, "along_the_path": {"before": {"eV_against_the_top_on_the_structures_mesh": -0.38, "parting_O2–H3_Å": 1.0, "bonded": "C to 1 Ni and 2 Si; O to 1 Si"}, "top": {"eV_against_the_top_on_the_structures_mesh": 0.0, "parting_O2–H3_Å": 1.33, "bonded": "C to 1 Ni and 2 Si; O to 1 Si; H to 1 Si"}, "after": {"eV_against_the_top_on_the_structures_mesh": -0.89, "parting_O2–H3_Å": 2.5, "bonded": "C to 1 Ni and 3 Si; O to 1 Si; H to 1 Ni and 1 Si"}}, "at_the_top": {"bonds_to_the_slab_Å": {"C1–Si(s)": [1.86, 1.9], "C1–Ni(s)": [2.06], "O2–Si(s)": [1.88], "H3–Si(s)": [1.85]}, "own_bonds_Å": {"C1–O2": 1.44}, "bader_charge_e": -2.03, "bader_charges_e": {"C1": -1.05, "O2": -1.14, "H3": 0.15}, "work_function_eV": {"clean": 4.92, "with_it": 4.94}, "d_band_centre_of_the_bonded_atoms_when_clean_eV": -2.19, "largest_move_of_a_slab_atom_Å": 0.35, "wavenumbers_cm-1": "1320i 326 348 392 451 705 891 938 1016", "structure_Å": "C1 0.00 0.00 0.29; O2 0.14 -1.16 1.12; H3 -0.97 -1.84 0.83; Ni(s) 0.57 -0.58 -1.60; Si(s) -1.60 0.42 -0.55; Si(s) 1.54 1.02 -0.17; Si(s) 1.32 -2.09 -0.02; Si(s) -1.84 -3.11 -0.20"}}, "run_times": ["a search for a fragment's poses with the learned potential PET-MAD (93 atoms): 230 s on 16 vCPUs (Intel Xeon).", "a search for a step's saddles with the learned potential PET-MAD (93 atoms): 1,063 s on 16 vCPUs (AMD EPYC).", "rev-vdW-DF2 search for a saddle and its ends in our DFT code, with the learned potential PET-MAD choosing the steps (93 atoms): 834 s on 16 vCPUs (AMD EPYC).", "rev-vdW-DF2 relaxation of a slab in our DFT code (90 atoms): 40 s on 16 vCPUs (AMD EPYC).", "rev-vdW-DF2 single point on a slab in our DFT code, with a search for lower electronic states, 3 runs (90 to 93 atoms): 17 to 394 s each on 16 vCPUs (AMD EPYC).", "r²SCAN+rVV10 single point on a slab in our DFT code, with a search for lower electronic states, 2 runs (90 to 93 atoms): 106 to 208 s each on 16 vCPUs (AMD EPYC, Intel Xeon).", "optB88-vdW single point on a slab in our DFT code, with a search for lower electronic states, 2 runs (90 to 93 atoms): 37 to 72 s each on 16 vCPUs (AMD EPYC).", "RPBE single point on a slab in our DFT code, with a search for lower electronic states, 2 runs (90 to 93 atoms): 27 to 48 s each on 16 vCPUs (AMD EPYC).", "searches for saddles and their ends with a learned potential, and not DFT (93 atoms): 10 s on one shared H100.", "rev-vdW-DF2 force constants of an adsorbate by finite differences in our DFT code (93 atoms): 324 s on 16 vCPUs (AMD EPYC)."]}